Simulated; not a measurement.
{"formula": "CoPt2", "space_group": "Pnma", "property": "magnetic moments under pressure", "method": {"name": "r²SCAN, from cells of slightly less and more volume with the shape and atoms relaxed, at 0 K", "program": "dft", "known_error": "In our tests of r²SCAN on three strongly magnetic metals, the net moment's fall with pressure was within 12% of the measured one in two of them, but three times too small in YFe₂, and in 29 crystals whose d ln m/d ln V was 1 or more, another meta-GGA found no magnetic order in half, and typically differed by a factor of two in the rest."}, "notes": ["The values leave out spin–orbit coupling.", "The remaining notes are on the crystal's structure and ground state.", "r²SCAN puts the magnetic metals Cr, Fe and Co too low in energy beside many of their compounds, so one that has been made can seem unstable, most of all where that element is among its competing phases.", "r²SCAN can give a metal moments that are too large, or that the real one lacks, and can choose the wrong order."], "caution": "The crystal's structure or ground state is in some doubt; see the notes after the results.", "values": {"log_moment_slope_with_log_volume": 0.38, "hydrostatic_bulk_modulus_GPa": 241}, "structure": {"cell": {"a": 5.422, "b": 3.821, "c": 8.157}, "sites": [["Co", "4c", 0.118, 0.25, 0.0781], ["Pt", "4c", 0.121, 0.25, 0.7571], ["Pt", "4c", 0.1294, 0.25, 0.4189]], "relaxed_in": "r²SCAN", "starting_structure": "a calculated one from the Open Quantum Materials Database"}, "ground_state": {"method": "r²SCAN", "program": "dft", "energy_above_hull_meV_per_atom": 27, "magnetic_order": "ferromagnetic"}, "notes_on_the_results": {"notes": ["With 2% less and more volume (steps of 0.02 in ln V), and the shape and atoms relaxed, in the same magnetic order, the pressure changes by +5.06 and −4.56 GPa, which is a bulk modulus of 241 GPa. Each 1% of volume changes a by 0.34%, b by 0.31% and c by 0.35%.", "The integral of the spin density's size, which is 1.05 μB per atom, changes by −0.79% when squeezed and by +0.72% when stretched, so d ln m/d ln V is 0.38. The net moment changes by −0.021 and +0.019 μB per formula unit.", "The remaining notes are on the crystal's structure and ground state.", "The crystal lies 27 meV per atom above another structure of this formula, one from Alexandria in space group I4/mmm."]}, "run_times": {"this_property": ["r²SCAN relaxation in a fixed cell, 8 runs (12 atoms, 528 k-points, spin-polarised): from 2.4 min (2 steps) to 6.7 min (4 steps) on 16 vCPUs (Intel Xeon), summing to 36 min."]}}